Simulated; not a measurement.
{"formula": "CdCoPuO6", "space_group": "P-31c", "property": "band gap", "method": {"name": "HSE06, without phonons or spin–orbit coupling", "program": "dft", "known_error": "We have no test on such magnets, and in our tests on four magnetic dioxides of actinides HSE06 missed the measured gap by 0.3 eV on average."}, "notes": ["If this gap lies between the filled and the empty d levels of Co, HSE06 may overstate it, since in pyrite it sets such levels over 1 eV farther apart than GW does (Zhang and Jiang, 2021, Front. Chem. 9, 747972).", "Spin–orbit coupling, which is left out, splits a partly filled f shell, and may change this gap markedly.", "The remaining notes are on the crystal's structure and ground state.", "A partly filled 5f shell has several states in r²SCAN, and a calculation can end in one that is up to 0.1 eV per atom above the lowest, with another gap and another ranking of the magnetic orders.", "r²SCAN puts the filled 5f levels of plutonium too high and the empty ones too low, so the real gap may be much wider than r²SCAN's, as it was by 1.5 to 2 eV in our tests of three dioxides.", "r²SCAN+U can choose the wrong magnetic order, or give one to a crystal that really has none."], "caution": "The crystal's structure or ground state is in some doubt; see the notes after the results.", "structure": {"cell": {"a": 5.093, "c": 9.812}, "sites": [["Cd", "2b", 0, 0, 0], ["Co", "2c", "1/3", "2/3", 0.25], ["Pu", "2d", "2/3", "1/3", 0.25], ["O", "12i", 0.0141, 0.365, 0.141]], "relaxed_in": "r²SCAN+U (U = 2.3 eV on Co)", "starting_structure": "a calculated one from the Alexandria database"}, "values": {"band_gap_eV": 2.42, "gap_type": "direct", "valence_top_at": "Γ", "conduction_bottom_at": "Γ", "least_direct_gap_eV": 2.42, "band_gap_with_spin_orbit_eV": null, "sizes_of_the_largest_moments_within_atomic_spheres_μB": {"Pu": 1.37, "O": 0.1}}, "ground_state": {"method": "r²SCAN+U", "program": "dft", "energy_above_hull_meV_per_atom": 53, "band_gap_eV": 1.26, "band_gap_with_spin_orbit_eV": 0.88, "magnetic_order": "antiferromagnetic", "kind_of_order_is_decided_in_this_method": false}, "notes_on_the_results": {"notes": ["HSE06 with spin–orbit coupling isn't set up here for magnets. The change that the coupling makes in r²SCAN+U would leave a gap of 2.04 eV, but what it does to this partly filled shell there needn't hold in HSE06.", "The remaining notes are on the crystal's structure and ground state.", "The ground state's moments on plutonium are the spins alone, without the orbital moments that spin–orbit coupling brings. The real moments on plutonium, and their order, may be quite different, or they may vanish.", "The magnetic order is undecided, since the lowest states are too close to rank with confidence.", "The gap depends on the order: in r²SCAN+U and on the same k-points, another state, with a net moment of 1.0 μB per formula unit, has a gap that is 0.06 eV narrower."]}, "run_times": {"this_property": ["HSE06 single point with band energies (18 atoms, 48 k-points, bands at 2 k-points, spin-polarised): 2.6 min on 16 vCPUs (AMD EPYC).", "PBEsol+U single point, 2 runs (18 atoms, 12 k-points, spin-polarised): 18 to 21 s each on 4 vCPUs (Intel Xeon).", "PBEsol+U search for the lowest filling of the orbitals (18 atoms, 12 k-points, spin-polarised, light settings): 2.9 min on 4 vCPUs (Intel Xeon).", "HSE06 single point (18 atoms, 48 k-points, spin-polarised): 2.2 min on 16 vCPUs (Intel Xeon).", "Together these used 92 vCPU-minutes."]}}